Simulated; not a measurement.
{"formula": "C13H12N2O3", "space_group": "P-1", "property": "relaxed structure and formation energy", "method": {"name": "r²SCAN+rVV10", "program": "dft", "known_error": "On molecular and organic crystals with hydrogen in our tests, none with a Hubbard U, it put 14 formation energies 0.1 eV per atom below their measured enthalpies, and made volumes 5% too small, on average. Its competing phases and elements may have used any of our builds. Put on one zero, their energies agreed within 0.13 meV per atom in nine of ten, but about one magnetic run in fifty ended in another state."}, "notes": ["The hull is built from a list of measured and predicted phases of these elements, in the same method. Most of those were relaxed by a learned potential and then loosely by DFT, which in a few left the potential's cell as it was.", "The formation energy leaves out zero-point energy, which matters with so much hydrogen, and in our tests those of compounds rich in N–H bonds lay 0.06 to 0.19 eV per atom below their measured enthalpies.", "The cohesive energy is relative to free atoms, and not to free molecules.", "An organic compound can lie far above the hull and still keep, since its bonds change only over high barriers.", "The groups are judged by their atoms' distances, and leave out bonds to metals.", "A label such as C1 counts that element's sites, in the structure's order.", "The formation energy is relative to graphite, H₂ molecules, O₂ molecules and N₂ molecules.", "Our list of phases has no other structure of this formula, so none was compared.", "In a crystal of molecules, the gap in r²SCAN+rVV10 was typically 35 to 45% narrower than by G₀W₀ in our tests."], "values": {"formation_energy_eV_per_atom": -0.203, "energy_above_hull_meV_per_atom": 219, "cohesive_energy_eV_per_atom": 5.08, "band_gap_eV": 3.15, "gap_is_direct": false, "least_direct_gap_eV": 3.24, "density_g_per_cm3": 1.52, "volume_Å3_per_atom": 8.91, "magnetic_order": "none", "covalent_groups_of_non_metals_per_formula_unit": {"C13H12N2O3": 1}, "dimensions_of_bonding": 0, "is_polar": false, "nearest_neighbours_Å": {"H–N": 1.03, "C–H": 1.08, "C–O": 1.21, "C–N": 1.34}, "neighbours": {"C1, C3, C4, C5, C7, C8 and C9": "1 H at 1.08 Å and 2 C at 1.38 to 1.40 Å (C–C–C 118 to 121°)", "C2": "1 H at 1.08 Å, 1 N at 1.34 Å and 1 C at 1.38 Å (N–C–C 124°)", "C6": "2 N at 1.34 and 1.39 Å and 1 C at 1.40 Å", "C10 and C12": "1 O at 1.36 to 1.40 Å and 2 C at 1.38 to 1.40 Å", "C11": "3 H at 1.09 Å and 1 O at 1.43 Å", "C13": "2 O at 1.21 and 1.37 Å and 1 N at 1.36 Å", "H1, H2, H3, H4, H5, H6, H7, H8, H9, H10 and H11": "1 C at 1.08 to 1.09 Å", "H12": "1 N at 1.03 Å, facing 1 N at 1.94 Å (N–H···N 178°)", "O1": "1 C at 1.21 Å", "O2 and O3": "2 C at 1.36 to 1.43 Å (115 to 116° apart)", "N1": "2 C at 1.34 Å (118° apart)", "N2": "1 H at 1.03 Å and 2 C at 1.36 and 1.39 Å (C–N–C 126°)"}, "lowest_mixture_of_other_formulas": [{"formula": "NH3·H2O", "space_group": "Pbca", "share_of_atoms": 0.467, "formation_energy_eV_per_atom": -0.675}, {"formula": "C", "share_of_atoms": 0.433}, {"formula": "H2O", "space_group": "R-3", "share_of_atoms": 0.1, "formation_energy_eV_per_atom": -1.067, "structure_is_from": "the Materials Project"}], "energy_above_that_mixture_meV_per_atom": 219}, "structure": {"cell": {"a": 7.004, "b": 7.315, "c": 11.582, "alpha": 93.44, "beta": 94.71, "gamma": 114.69}, "sites": [["C", "2i", 0.0032, 0.1991, 0.1065], ["C", "2i", 0.0464, 0.3355, 0.8923], ["C", "2i", 0.1561, 0.774, 0.0796], ["C", "2i", 0.1759, 0.8407, 0.9694], ["C", "2i", 0.1943, 0.7829, 0.4042], ["C", "2i", 0.2007, 0.3069, 0.0687], ["C", "2i", 0.2074, 0.5987, 0.4029], ["C", "2i", 0.2397, 0.9086, 0.5072], ["C", "2i", 0.2712, 0.5408, 0.5062], ["C", "2i", 0.3021, 0.851, 0.6108], ["C", "2i", 0.3197, 0.1422, 0.7196], ["C", "2i", 0.3183, 0.6667, 0.6081], ["C", "2i", 0.4177, 0.3032, 0.2449], ["H", "2i", -0.0068, 0.1499, 0.1924], ["H", "2i", 0.0728, 0.3966, 0.809], ["H", "2i", 0.1525, 0.8352, 0.3248], ["H", "2i", 0.1551, 0.1081, 0.689], ["H", "2i", 0.1675, 0.4986, 0.3231], ["H", "2i", 0.2318, 0.0528, 0.5044], ["H", "2i", 0.2928, 0.8046, 0.1418], ["H", "2i", 0.3301, 0.9221, 0.9407], ["H", "2i", 0.2832, 0.3981, 0.5075], ["H", "2i", 0.3548, 0.2042, 0.8106], ["H", "2i", 0.4255, 0.251, 0.6671], ["H", "2i", 0.4735, 0.5536, 0.9003], ["O", "2i", 0.2812, 0.1965, 0.2999], ["O", "2i", 0.3522, 0.9623, 0.7158], ["O", "2i", 0.372, 0.6054, 0.713], ["N", "2i", 0.2219, 0.3755, 0.9638], ["N", "2i", 0.3928, 0.3564, 0.1361]], "relaxed_in": "r²SCAN+rVV10", "before_relaxation": {"source": "a measured one from the Crystallography Open Database", "space_group": "P-1", "cell": {"a": 7.248, "b": 7.528, "c": 11.814, "alpha": 92.36, "beta": 96.28, "gamma": 115.19}, "sites": [["C", "2i", 0.0135, 0.2089, 0.1019], ["C", "2i", 0.0538, 0.3374, 0.8919], ["C", "2i", 0.1404, 0.7659, 0.0818], ["C", "2i", 0.1597, 0.8294, 0.9742], ["C", "2i", 0.1991, 0.7855, 0.4131], ["C", "2i", 0.2041, 0.3108, 0.0664], ["C", "2i", 0.2153, 0.6104, 0.4136], ["C", "2i", 0.2415, 0.906, 0.5125], ["C", "2i", 0.2787, 0.5553, 0.5153], ["C", "2i", 0.3039, 0.8518, 0.6153], ["C", "2i", 0.3207, 0.1332, 0.7222], ["C", "2i", 0.3229, 0.6755, 0.6143], ["C", "2i", 0.4173, 0.3029, 0.241], ["H", "2i", 0.0031, 0.1677, 0.175], ["H", "2i", 0.0672, 0.3835, 0.82], ["H", "2i", 0.1586, 0.8234, 0.3443], ["H", "2i", 0.1805, 0.1008, 0.692], ["H", "2i", 0.1838, 0.5293, 0.3459], ["H", "2i", 0.2285, 0.0235, 0.5108], ["H", "2i", 0.2558, 0.7925, 0.1349], ["H", "2i", 0.2897, 0.898, 0.953], ["H", "2i", 0.2913, 0.4375, 0.5164], ["H", "2i", 0.349, 0.1908, 0.7999], ["H", "2i", 0.4115, 0.2257, 0.6769], ["H", "2i", 0.498, 0.5717, 0.8934], ["O", "2i", 0.2863, 0.2031, 0.2951], ["O", "2i", 0.352, 0.9591, 0.719], ["O", "2i", 0.3771, 0.6156, 0.7191], ["N", "2i", 0.226, 0.3764, 0.9631], ["N", "2i", 0.392, 0.3578, 0.1347]]}}, "measured": ["Measured at 294 K: a = 7.248 Å, b = 7.528 Å, c = 11.814 Å, α = 92.36°, β = 96.28° and γ = 115.19° (Mocilac and Gallagher, Crystal Growth & Design, 2013; COD 4508471). The relaxed volume is 7.4% smaller. In the measured cell, the relaxed fractional coordinates put every atom but H within 0.15 Å of its measured place, and every H within 0.33 Å. A measured place of H is often rough, above all where it was found with X-rays, which hardly see H and put it too near the atom that it is bonded to."], "notes_on_the_results": {"notes": ["DFT reaches this structure both by itself and after a learned potential has taken the relaxation's first steps. No distortion of lower symmetry was looked for, except any that an order of spins or orbitals brings, so the crystal may be unstable against one.", "Its volume ends 7% smaller than in the measured structure from which it began. The calculation leaves out thermal and zero-point expansion.", "The strongest bonds, judged by their lengths, form separate C₁₃H₁₂O₃N₂ groups, and the shortest contact between those is H–N at 1.94 Å. Between atoms other than H it is N–N at 2.97 Å.", "No moments survive from a start with parallel spins.", "The band gap is indirect, from the zone-boundary point k = (0, 0, 0.5) to the zone-boundary point k = (0.5, 0, 0). The least direct gap lies at the zone-boundary point k = (0.5, 0, 0). Here k is in the reciprocal axes of the conventional cell."]}, "run_times": {"relaxation_and_ground_state": ["The learned potential PET-MAD, first guess at the structure, which DFT may not use (60 atoms): 49 s on 4 vCPUs (AMD EPYC).", "r²SCAN+rVV10 single point, 2 runs (60 atoms, 18 k-points, spin-polarised): 12 to 14 s each on 16 vCPUs (AMD EPYC).", "r²SCAN+rVV10 relaxation, 5 runs (60 atoms): from 9 s (18 k-points, 2 steps) to 32 s (18 k-points, 14 steps) on 16 vCPUs, summing to 1.8 min.", "r²SCAN+rVV10 single point with band energies, 2 runs (60 atoms, 18 k-points): 14 s (bands at 30 k-points) and 46 s (bands at 86 k-points) on 16 vCPUs.", "Together these used 55 vCPU-minutes."]}}